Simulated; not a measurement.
{"formula": "Zr2Fe2Co2GaAl", "space_group": "P-4m2", "property": "magnetocrystalline anisotropy and orbital moments", "method": {"name": "r²SCAN with spin–orbit coupling, in the projected form, by second variation, summed by tetrahedra, without the spins' canting", "program": "dft", "known_error": "On 20 ferromagnetic metals in our tests, given their measured structures and orders, it had the measured easy direction for 16 and the anisotropy constant within a factor of two for 10, but another order can reverse its sign. r²SCAN has no unique form for spins that can tilt. On 60 random magnets with small cells, in the DFT code but with smearing, older PAW data and coarser k-meshes, the spin–orbit part in its multicollinear form, which we trust less, differed from the projected form's by a median of 21%, and had the other sign for 6."}, "notes": ["The anisotropy is for 0 K, and includes the dipolar energy. We haven't tested the orbital moments against measurements.", "The remaining notes are on the crystal's structure and ground state.", "r²SCAN puts the magnetic metals Cr, Fe and Co too low in energy beside many of their compounds, so one that has been made can seem unstable, most of all where that element is among its competing phases.", "r²SCAN can give a metal moments that are too large, or that the real one lacks, and can choose the wrong order."], "values": {"anisotropy_constant_MJ_per_m3": 0.12, "anisotropy_energy_meV_per_magnetic_atom": 0.021, "easy_axis": "c", "direction_is_clear_of_the_k_point_error": true, "orbital_moments_μB": {"spins along c": {"Fe": 0.057, "Co": 0.049}, "spins along a": {"Fe": 0.049, "Co": 0.047}}}, "structure": {"cell": {"a": 4.373, "c": 5.97}, "sites": [["Zr", "1a", 0, 0, 0], ["Zr", "1c", 0.5, 0.5, 0.5], ["Fe", "2g", 0, 0.5, 0.2529], ["Co", "2g", 0, 0.5, 0.7451], ["Ga", "1b", 0.5, 0.5, 0], ["Al", "1d", 0, 0, 0.5]], "relaxed_in": "r²SCAN", "starting_structure": "a calculated one from the Open Quantum Materials Database"}, "ground_state": {"method": "r²SCAN", "program": "dft", "energy_above_hull_meV_per_atom": 157, "magnetic_order": "antiferromagnetic"}, "notes_on_the_results": {"notes": ["In the calculated order, spins are opposed in all of the Co–Fe pairs at 2.94 Å and in all at 3.03 Å. The real crystal's pattern can be another.", "Spin–orbit coupling is added to the collinear state by second variation. In r²SCAN the spin moments within atomic spheres are Fe ±2.26, Co ±1.23 μB. The magnetic atoms are taken to be those of Fe and Co.", "The easy axis is c. Spins at right angles to it, along a, cost 0.0210 meV per magnetic atom more, so K = 0.118 MJ/m³, to within about 0.056 from the k-points and how they are summed.", "In meV per magnetic atom, the energy along a less that along c is made of +0.048 from spin–orbit coupling in second variation with smearing, +0.003 from removing the smearing and −0.030 from the dipolar fields between the atoms (without a sample's shape). Half the change in each element's spin–orbit energy is Zr +0.017, Fe +0.056, Co −0.032, Ga +0.008, Al +0.001. That splits what two elements cause together equally between them, and would add up to the first part if second order were exact.", "Orbital moments are means over a site's atoms, projected on orthogonalised (Löwdin) atomic orbitals, in second variation, and positive where parallel to the atom's spin.", "The dipolar part is summed over the spin density of the run without spin–orbit coupling. It leaves out each atom's field on itself, taking an atom to be all the points that lie nearest to it. With touching spheres as the atoms, it would be −0.027 meV per magnetic atom, in place of −0.030.", "In its projected form, r²SCAN sees the spin density only along the direction that is being tested, so a tilt of the spins away from that direction has no exchange field. Symmetry lets the spins cant when they lie along some of these directions. The projected form leaves out the energy of that canting, which can exceed the whole anisotropy, and reverse its sign.", "The finest k-mesh has 11,664 points. The directions' energies are summed on it by tetrahedra, which have no smearing but converge more slowly with the k-mesh. The density, the spin and orbital moments and the elements' shares have a Gaussian smearing of 0.1 eV. The PAW data and the cutoff, of 561 eV, are the defaults of the DFT code."]}, "run_times": {"this_property": ["r²SCAN single point (8 atoms, 432 k-points, spin-polarised): 2.4 min on 4 vCPUs (Intel Xeon).", "NumPy and SciPy, dipolar sum over the spin density: 7 s on 4 vCPUs (Intel Xeon).", "r²SCAN single point with force-theorem magnetic anisotropy, continued from the converged state, 2 runs (8 atoms, 432 k-points, spin-polarised): 14 min (3,456-point k-mesh for the non-self-consistent bands) and 39 min (11,664-point k-mesh for the non-self-consistent bands) on 4 vCPUs (Intel Xeon).", "Together these used 3.8 vCPU-hours."]}}